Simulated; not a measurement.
{"material": "amorphous Sn₄₉Zn₂₆In₂₅ oxide", "nominal_atomic_percent": {"In": 9.56, "O": 61.76, "Sn": 18.74, "Zn": 9.94}, "how_its_cells_were_made": "The learned potential PET-MAD-S 1.6 cooled 6 melts of about 101 atoms (starting temperature 3400 to 3900 K) at 75 to 230 K/ps, with its pressure corrected to DFT's, to 45% of their starting temperature, and then to 300 K in a few ps. VASP, in r²SCAN+rVV10 without spin, then relaxed each glass's atoms and volume at 0 K. Springs kept the hot anions from pairing. So fast a quench leaves more disorder than a real glass has, and the composition may really crystallise or unmix.", "cell": "Number 6 of 6. One cell's values scatter about the glass's.", "atoms_in_the_cell": {"In": 10, "O": 61, "Sn": 18, "Zn": 10}, "structure": {"method": "A learned potential's quench, last relaxed in r²SCAN+rVV10 by our DFT code.", "cubic_cell_side_angstrom": 10.848, "positions_angstrom": {"In": [[5.39, 5.91, 9.41], [8.62, 6.96, 0.79], [7.22, 3.17, 0.72], [2.8, 6.66, 1.02], [3.8, 7.54, 3.89], [7.61, 5.98, 6.49], [5.8, 8.45, 0.85], [7.87, 8.73, 9.01], [0.14, 2.99, 0.26], [7.15, 8.33, 3.98]], "O": [[7.34, 2.12, 2.51], [1.57, 7.55, 10.31], [9.48, 5.19, 7.05], [1.21, 6.58, 7.84], [3.76, 8.57, 0.37], [0.4, 3.91, 9.23], [4.25, 7.58, 8.56], [7.77, 10.26, 3.73], [8.98, 3.33, 10.61], [6.55, 3.91, 6.1], [5.54, 6.34, 5.66], [5.28, 8.83, 4.74], [6.84, 7.14, 10.35], [8.49, 7.25, 5.05], [10.66, 0.77, 9.08], [3.89, 2.72, 5.57], [0.29, 5.1, 4.58], [4.76, 4.49, 7.87], [4.0, 0.1, 9.73], [6.5, 9.79, 10.19], [9.96, 10.39, 6.17], [7.45, 8.12, 2.01], [10.81, 1.1, 1.11], [3.09, 7.87, 5.95], [8.46, 2.73, 7.99], [9.66, 8.75, 10.47], [2.09, 4.39, 6.67], [8.53, 4.24, 4.45], [0.62, 8.0, 5.29], [2.09, 7.57, 2.74], [1.82, 9.74, 8.08], [4.83, 6.88, 2.16], [2.21, 2.33, 10.55], [4.28, 1.98, 1.45], [2.6, 0.01, 2.61], [7.27, 4.99, 8.68], [8.19, 1.59, 5.55], [10.83, 2.27, 6.55], [10.76, 10.1, 3.4], [2.05, 2.52, 3.83], [2.9, 4.67, 1.79], [2.53, 0.33, 5.5], [5.69, 1.56, 7.35], [6.2, 2.19, 9.83], [7.88, 5.11, 1.85], [3.07, 5.57, 4.6], [9.5, 8.07, 7.87], [6.81, 7.73, 7.46], [3.31, 5.25, 10.05], [7.85, 10.76, 8.2], [9.68, 6.06, 10.04], [5.41, 4.0, 3.74], [5.22, 10.21, 1.83], [5.51, 1.24, 4.34], [2.77, 1.79, 7.7], [5.55, 4.46, 0.42], [10.04, 6.93, 2.37], [4.89, 10.05, 7.27], [0.13, 4.13, 2.0], [1.8, 10.35, 10.66], [10.33, 1.9, 3.83]], "Sn": [[1.86, 0.83, 9.09], [5.92, 0.32, 8.94], [1.49, 6.23, 5.86], [10.8, 7.46, 9.18], [9.32, 0.33, 4.42], [0.93, 0.96, 2.86], [2.93, 8.82, 9.44], [9.37, 1.02, 7.48], [4.46, 0.72, 6.0], [9.61, 5.12, 3.04], [7.04, 2.83, 4.41], [4.53, 4.61, 5.76], [9.31, 4.4, 8.9], [6.44, 3.25, 8.05], [1.9, 2.4, 5.98], [3.59, 0.04, 0.94], [3.69, 3.57, 0.34], [5.0, 8.1, 6.69]], "Zn": [[1.7, 4.41, 3.26], [5.9, 5.3, 2.31], [9.71, 8.4, 6.03], [10.55, 10.42, 10.82], [9.94, 3.78, 5.75], [6.43, 0.4, 2.75], [0.36, 8.23, 3.24], [1.99, 4.85, 8.61], [1.8, 9.45, 6.11], [4.06, 2.42, 3.39]]}}, "density": {"method": "The volume that VASP's r²SCAN+rVV10 gave after the learned potential's quench.", "known_error": "It was 4% from the measured density (root mean square) in 45 oxide glasses and dense films.", "g_per_cm3": 6.39}, "thermal_conductivity": {"method": "Calculated by the harmonic theory of Allen and Feldman, in r²SCAN+rVV10 without spin, by our plane-wave PAW DFT code. That relaxed the cell's atoms again at its volume, to 0.003 eV/Å, and found its force constants by perturbation theory, at 500 eV and Γ. They were interpolated to 4×4×4 wavevectors, with the long-ranged forces of the Born charges. A mode's diffusivity sums its couplings to the others by the heat flux, and we gave that sum's delta function a Gaussian's standard deviation of 1 meV, which is four spacings of the lower half of the modes. The modes have Bose–Einstein statistics, and the structure is frozen at every temperature. Anharmonicity, the long free paths of sound waves, any electrons' heat and a film's interfaces are left out.", "known_error": "It usually reads low, and it failed its check on films. For about 55 bulk oxide glasses at room temperature, it gave a median 0.8 of the measured value, and 0.65 to 1.1 for eight in ten. About a quarter of those were measured as diffusivities, which we multiplied by our own heat capacities. For 19 oxide and nitride films the median was 0.8 too, but that range was 0.5 to 1.6, and it predicted the changes between one laboratory's films no better than assuming none. In–Zn and In–Ga–Zn oxides read 0.45 to 0.75, and no oxide of Hf or Zr could be checked. Other temperatures are nearly unchecked, and the cold values can be much lower still, as Si₃N₄'s was at 100 K.", "at_300_k_w_per_m_k": 0.753, "along_x_y_and_z_at_300_k_w_per_m_k": [0.754, 0.758, 0.746], "by_temperature_w_per_m_k": {"100 K": 0.43, "150 K": 0.56, "200 K": 0.649, "250 K": 0.71, "300 K": 0.753, "400 K": 0.805, "500 K": 0.833, "600 K": 0.85}}, "dielectric_response": {"method": "Perturbation theory in r²SCAN+rVV10 by our DFT code, on a shifted 2×2×2 mesh, with the ions' part from the harmonic modes at Γ. One soft mode can dominate that part in a cell.", "known_error": "These weren't themselves checked against measurements. In 356 oxide cells both constants were a median 2% above those of a method in VASP, whose static constant erred by about 25% against measured oxides. That one was 1.6 to 1.8 times too high for five of nine films with much La or Zr, and only 0.4 to 0.6 of the four highest measured constants, those of Nb₂O₅, SrTa₂O₆, LaLuO₃ and a bismuth borate.", "electronic_dielectric_constant": 4.28, "static_dielectric_constant": 15.6, "mean_born_charges_e": {"In": 3.28, "O": -2.08, "Sn": 3.98, "Zn": 2.22}}, "notes_on_the_results": {"remarks": ["1 of the 6 melts showed Bragg peaks at first, and ended amorphous only when cooled again, faster."]}, "run_times": ["r²SCAN+rVV10 relaxation, perturbation theory with a field and Allen–Feldman sums in our DFT code (99 atoms): 614 s on 16 vCPUs (AMD EPYC)."]}